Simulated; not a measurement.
{"formula": "LiLaGe2", "space_group": "Pnma", "property": "Seebeck coefficient against doping and temperature", "of": {"carriers": "electrons"}, "method": {"name": "Boltzmann equation at a constant relaxation time, on r²SCAN's bands with spin–orbit coupling", "program": "The DFT code and BoltzTraP2 26.3.1", "known_error": "In our tests on six undoped semimetals at 300 K, it had the wrong sign in four, and missed the measured coefficients by 9 to 177 μV/K. In later tests with the DFT code on ScAs and WSi₂, whose bands overlap by over 1 eV, it had the right signs, and missed their small coefficients by up to 7 μV/K. Our only test on a doped crystal whose bands overlap by over 0.1 eV in r²SCAN was Cu₃SbSe₄, which is really a semiconductor, and there it missed measured coefficients by up to 340 μV/K. Our checks add no k-points between the lines that a note describes, so a value can occasionally be off by several times what they show, above all where many bands cross near an edge, as in a supercell."}, "notes": ["Each mass is that of one parabolic band with as many electrons and the same conductivity or Seebeck coefficient. Those are of the electrons alone, and count the undoped crystal's own among them.", "The values without an axis are for grains of all orientations side by side.", "While one sign of carrier conducts, the coefficient depends on how the relaxation time changes with energy, and not on its length. The second set of values has scattering in proportion to the density of states, which in doped crystals missed measurements by more, nearly always falling short, and sometimes had the wrong sign. Among undoped semimetals it had the measured sign in CoSi, NbP, NbAs, TaAs and ScAs, but on r²SCAN's bands not in Fe₂VAl.", "Doping only moves the Fermi level in the static crystal's bands, which is crude at 10²¹ per cm³. Phonon drag and polarons are left out, and whether the crystal can be so doped or so heated isn't calculated."], "caution": "Some of these results are doubtful; see the notes after them.", "structure": {"cell": {"a": 7.907, "b": 4.012, "c": 10.915}, "sites": [["Li", "4c", 0.0064, 0.25, 0.1113], ["La", "4c", 0.3613, 0.25, 0.8662], ["Ge", "4c", 0.282, 0.25, 0.5706], ["Ge", "4c", 0.3394, 0.25, 0.1815]], "relaxed_in": "r²SCAN", "starting_structure": "a measured one from the Crystallography Open Database"}, "values": {"net_doping_per_cm3": [1e+18, 1e+19, 1e+20, 1e+21], "seebeck_coefficient_microvolt_per_K": {"300 K": [5, 5, 4, 0], "600 K": [4, 3, 3, -8], "900 K": [-6, -6, -6, -17]}, "seebeck_coefficient_with_scattering_by_density_of_states_microvolt_per_K": {"300 K": [1, 1, 1, -17], "600 K": [-9, -9, -10, -17], "900 K": [-11, -11, -12, -13]}, "seebeck_coefficient_by_axis_microvolt_per_K": {"a": {"300 K": [-12, -12, -11, 3], "600 K": [-19, -19, -18, -12], "900 K": [-34, -34, -33, -32]}, "b": {"300 K": [12, 12, 11, -1], "600 K": [11, 11, 10, -9], "900 K": [3, 3, 2, -15]}, "c": {"300 K": [6, 6, 4, 1], "600 K": [7, 7, 6, 0], "900 K": [-1, -1, -1, -5]}}, "conductivity_over_relaxation_time_1e18_per_ohm_m_s": {"300 K": [81, 81, 81, 80], "600 K": [83, 83, 83, 83], "900 K": [85, 85, 85, 87]}, "conductivity_over_relaxation_time_by_axis_1e18_per_ohm_m_s": {"a": {"300 K": [57, 57, 58, 61], "600 K": [56, 56, 56, 60], "900 K": [55, 55, 56, 61]}, "b": {"300 K": [140, 140, 140, 130], "600 K": [150, 150, 150, 140], "900 K": [150, 150, 150, 150]}, "c": {"300 K": [45, 45, 45, 45], "600 K": [47, 47, 46, 45], "900 K": [47, 47, 47, 47]}}, "undoped_seebeck_coefficient_microvolt_per_K": {"300 K": 5, "600 K": 4, "900 K": -6}, "undoped_seebeck_coefficient_with_scattering_by_density_of_states_microvolt_per_K": {"300 K": 1, "600 K": -9, "900 K": -11}, "undoped_seebeck_coefficient_by_axis_microvolt_per_K": {"a": {"300 K": -12, "600 K": -19, "900 K": -34}, "b": {"300 K": 12, "600 K": 11, "900 K": 3}, "c": {"300 K": 6, "600 K": 7, "900 K": -1}}, "undoped_conductivity_over_relaxation_time_1e18_per_ohm_m_s": {"300 K": 81, "600 K": 83, "900 K": 85}, "undoped_conductivity_over_relaxation_time_by_axis_1e18_per_ohm_m_s": {"a": {"300 K": 57, "600 K": 56, "900 K": 55}, "b": {"300 K": 140, "600 K": 150, "900 K": 150}, "c": {"300 K": 45, "600 K": 47, "900 K": 47}}, "undoped_carriers_of_each_sign_per_cm3": {"300 K": 8.3e+20, "600 K": 8.8e+20, "900 K": 9.9e+20}, "fermi_level_above_the_conduction_band_bottom_eV": {"300 K": [0.31, 0.31, 0.32, 0.4], "600 K": [0.31, 0.31, 0.32, 0.4], "900 K": [0.31, 0.31, 0.32, 0.4]}, "conductivity_mass_in_electron_masses": {"300 K": [0.55, 0.55, 0.55, 0.61], "600 K": [0.57, 0.57, 0.57, 0.62], "900 K": [0.6, 0.6, 0.6, 0.66]}, "seebeck_mass_in_electron_masses": {"300 K": [0.85, 0.85, 0.86, 0.97], "600 K": [0.93, 0.93, 0.94, 1.1], "900 K": [1.0, 1.0, 1.0, 1.1]}, "highest_power_factor_over_relaxation_time_1e10_W_per_m_K2_s": {"600 K": 0.5, "900 K": 2.5}, "doping_at_that_power_factor_per_cm3": {"600 K": 1e+21, "900 K": 1e+21}, "seebeck_coefficient_at_that_power_factor_microvolt_per_K": {"600 K": -8, "900 K": -17}, "overlap_of_these_bands_eV": 0.5}, "ground_state": {"method": "r²SCAN", "program": "dft", "energy_above_hull_meV_per_atom": 0, "magnetic_order": "none"}, "notes_on_the_results": {"notes": ["The undoped crystal's own electrons and holes change the coefficient by 10 μV/K or more up to 10²¹ per cm³ at 300 K, up to 10²¹ at 600 K and up to 10²¹ at 900 K, and the second set's often at heavier doping and lower temperature too. Those values, of which some even have their sign reversed, hang on the overlap, and on giving electrons and holes the same relaxation time. r²SCAN can close a real gap. HSE06 gives these bands no gap.", "The bands have an overlap of 0.50 eV, against an overlap of 0.50 eV without spin–orbit coupling. A narrow gap or an overlap can change much with the method, and these results with it. r²SCAN puts empty f bands too low and filled ones too high, so these results would be unreliable if the narrow f bands of La lay near a band edge, which this calculation doesn't tell.", "Within 0.3 eV of their bottom, the conduction bands have minima at a point near k = (0, 0.29, 0.03) (2 valleys). Here k is in the reciprocal axes of the conventional cell. Valleys with a barrier of under 15 meV between them count as one. Where two bands cross, the interpolation can make the crossing look like a valley.", "The sums count the calculated bands' states within 1.2 eV of the band edges, with BoltzTraP2's limit on the Fermi function's argument (fd._FD_XMAX) set to 60. For the second set, our script finds the mean squared velocity at each energy in bins of 0.005 meV, on up to eight randomly shifted k-meshes.", "BoltzTraP2 interpolated the bands from 1,673 k-points that symmetry leaves distinct, and misses further points near the edges by about 3 meV. The crystal's lattice planes lie up to 10.9 Å apart, so each k-point near a band edge was put on a line of 12 across the zone, at right angles to those planes. As a check, the sums were repeated with lines of half as many, and with a Fourier series that is smoother from one line to the next, and on a coarser mesh of the interpolated bands, each time with other random shifts. That changes the given tables of Seebeck coefficients and conductivities by 3% or less, with a coefficient's size taken as at least 86 μV/K and at most 500.", "If the real crystal has a gap, even HSE06 may leave it too narrow or closed, since the structure was relaxed without one, which can move the bonds that set it.", "The undoped values hang on the overlap, and the coefficient above all on the assumption that electrons and holes have the same relaxation time. At 600 K the two sets disagree even in its sign, so the bands alone don't settle it.", "The highest power factor is sought among the dopings of 10¹⁷ to 10²¹ per cm³ that give the coefficient the carriers' own sign, and leave the Fermi level within 0.5 eV of the overlap. At 600 and 900 K it is still rising at one of those limits. At 300 K there is no such doping. At 600 and 900 K its coefficient is under 100 μV/K in size, so the carriers' own conduction of heat would leave a poor thermoelectric.", "The remaining notes are on the crystal's structure and ground state.", "Learned potentials relaxed some other structures of this formula and put them higher, and DFT didn't calculate them, so one may still be lower."]}, "run_times": {"this_property": ["r²SCAN+SOC single point with band energies, 6 runs (16 atoms, 162 k-points): from 57 s (bands at 128 k-points) to 3.2 min (bands at 184 k-points) on 16 vCPUs, summing to 11 min.", "r²SCAN+SOC single point with band energies, 5 runs (16 atoms, 162 k-points): from 4.0 min (bands at 200 k-points) to 18 min (bands at 199 k-points) on 16 vCPUs (Intel Xeon), summing to 45 min.", "BoltzTraP2, band interpolation and Boltzmann transport, 4 runs (16 atoms, 14 bands): from 39 s to 81 s (both of those: 1,673 irreducible k-points) on 4 vCPUs (Intel Xeon), summing to 4.1 min.", "BoltzTraP2, band interpolation and search for valleys (16 atoms, 14 bands, 681 irreducible k-points): 10 s on 4 vCPUs (Intel Xeon).", "Together these used 15 vCPU-hours."]}}